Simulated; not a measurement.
{"formula": "HgNiPuO6", "space_group": "C2/c", "property": "refractive index and optical absorption", "method": {"name": "r²SCAN+U by independent particles, moved to HSE06's gap, without excitons, local fields, phonons or spin–orbit coupling", "program": "dft", "known_error": "We have no test on magnets, and in our tests on 54 other crystals with direct gaps over 1.2 eV, it missed the refractive index measured below the gap by 3% on average."}, "notes": ["Spin–orbit coupling, which is left out, splits a partly filled f shell, and may change the gap and this spectrum markedly.", "The onsets share the error of HSE06's gap. We have no test on such magnets, and in our tests on four magnetic dioxides of actinides HSE06 missed the measured gap by 0.3 eV on average.", "The remaining notes are on the crystal's structure and ground state.", "A partly filled 5f shell has several states in r²SCAN, and a calculation can end in one that is up to 0.1 eV per atom above the lowest, with another gap and another ranking of the magnetic orders. An order of the 5f electrons can distort a crystal far more here than it really does: in our tests it strained a cubic one by 3.5%.", "r²SCAN puts the filled 5f levels of plutonium too high and the empty ones too low, so the real gap may be much wider than r²SCAN's, as it was by 1.5 to 2 eV in our tests of three dioxides.", "With spin–orbit coupling a gap in r²SCAN+U is usually too narrow, so it needn't be nearer the real one than the gap without.", "r²SCAN+U can choose the wrong magnetic order, or give one to a crystal that really has none."], "caution": "The crystal's structure or ground state is in some doubt; see the notes after the results.", "structure": {"cell": {"a": 5.564, "b": 8.679, "c": 10.279, "beta": 91.03}, "sites": [["Hg", "4a", 0, 0, 0], ["Ni", "4e", 0, 0.2699, 0.25], ["Pu", "4e", 0, 0.6063, 0.25], ["O", "8f", 0.1114, 0.435, 0.1457], ["O", "8f", 0.1507, 0.1251, 0.1451], ["O", "8f", 0.153, 0.246, 0.6464]], "relaxed_in": "r²SCAN+U (U = 2.4 eV on Ni)", "starting_structure": "a calculated one from the Alexandria database"}, "values": {"refractive_index_at_long_wavelengths": 2.4, "electronic_permittivity": 5.74, "refractive_index_at_589_nm": 2.65, "refractive_index_at_589_nm_by_polarisation": {"at 44° from a": 2.4, "at 43° from c": 2.61, "along b": 2.9}, "birefringence_at_long_wavelengths": 0.39, "birefringence_at_589_nm": 0.499, "abbe_number": null, "onset_of_direct_absorption_at_1_per_μm_eV": 2.38, "onset_above_band_gap_eV": 0.07, "onset_of_direct_absorption_at_10_per_μm_eV": 2.47, "direct_absorption_at_589_nm_per_μm": 0, "efficiency_of_an_ideal_solar_cell_0.5_μm_thick_by_direct_absorption_percent": 14.8}, "ground_state": {"method": "r²SCAN+U", "program": "dft", "energy_above_hull_meV_per_atom": 91, "magnetic_order": "antiferromagnetic", "kind_of_order_is_decided_in_this_method": false}, "notes_on_the_results": {"notes": ["Every transition is moved up by 1.30 eV, which makes the least direct gap 2.30 eV, as in HSE06. That is also its band gap.", "The transition across r²SCAN+U's least direct gap is forbidden or nearly so: its Kane energy 2|p|²/m is under 0.01 eV. No transition at that point up to 3.0 eV higher has a mean Kane energy of 1 eV.", "The polarisations' onsets lie close together: their spread, from where one reaches 1 per μm to where all do, is 0.03 eV.", "Up to 9 eV, the mean ε₂, smoothed by 0.1 eV, has peaks of 4.1 at 3.6 eV and 5.9 at 7.3 eV.", "The mean index rises by 0.1305 from 656 to 486 nm, for an Abbe number of 12.6, which doesn't count, since the crystal absorbs at or near those wavelengths.", "Sunlight (AM1.5G) offers 8.9 mA/cm² above the band gap of 2.30 eV, of which a film 500 nm thick on a mirror, with no reflection at its front, absorbs 8.0. With only the radiative loss of a perfect absorber with that gap, a film's efficiency would be 14.8%. That is as uncertain as the absorption near the edge.", "The shift exceeds the gap that it corrects, so the strength of the absorption near the edge is uncertain. Where that absorption is strong, the index is uncertain too, even at long wavelengths. In a magnet one shift for all transitions is crude, and those within an ion's own shell, which colour many such crystals, are missing. With Pu, spin–orbit coupling could lower the edge by anything from almost nothing to about 1.2 eV, and no value from this spectrum is corrected for that. If p, d or f levels of Hg and Pu form a band edge, spin–orbit coupling mixes them, which can brighten a weak or forbidden transition, though not one that parity forbids. r²SCAN+U misplaces the f levels of Pu, so the transitions from or to them are unreliable.", "The remaining notes are on the crystal's structure and ground state.", "The crystal's relaxation began in space group P-31c with 18 atoms in the primitive cell, and didn't keep that symmetry.", "The ground state's moments on plutonium are the spins alone, without the orbital moments that spin–orbit coupling brings. The real moments on plutonium, and their order, may be quite different, or they may vanish.", "Against the structure on which the magnetic orders were first compared, the lowest one's relaxation strains the crystal by up to 5.5% and shifts atoms by up to 0.61 Å.", "The ground state's band edges weren't searched for again with spin–orbit coupling, so its gap with that may be too wide."]}, "run_times": {"this_property": ["HSE06 single point with band energies, 2 runs (36 atoms, 16 k-points, bands at 5 k-points, spin-polarised): 17 to 18 min each on 32 vCPUs (Intel Xeon).", "PBEsol+U single point, 2 runs (36 atoms, 6 k-points, spin-polarised): 72 to 74 s each on 4 vCPUs (Intel Xeon).", "PBEsol+U search for the lowest filling of the orbitals (36 atoms, 6 k-points, spin-polarised, light settings): 1.9 min on 4 vCPUs (Intel Xeon).", "r²SCAN+U single point with independent-particle optics, 2 runs (36 atoms, 90 k-points, spin-polarised): 4.4 min (1 k-point for the optics, 114 empty bands) and 66 min (175 empty bands, k·p interpolation between the k-points) on 16 vCPUs (Intel Xeon).", "Together these used 37 vCPU-hours."]}}